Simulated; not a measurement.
{"material": "rutile TiO₂, as a (110) film at +1% biaxial strain", "wanted": "its permittivity, soft modes and gap, as a capacitor's dielectric", "series": ["rutile TiO₂, as a (110) film under biaxial strain: the strain changes", "rutile TiO₂, as a (hkl) film at +1% biaxial strain: the film's plane changes"], "method": "Plane-wave PAW DFT in VASP 6.6.1 (a patched build, r10), at 0 K and without spin, in a neutral periodic cell, Ti₈O₁₆. It has a cutoff of 600 eV, mostly the GW potentials, a correction for Pulay stress, and 16 k-points, moved a quarter of a step off Γ. The learned potential PET-MAD searched for distortions from 33 shaken starts, and PBEsol relaxed its lowest 2 minima and went on from the lowest. Each functional relaxed the atoms and the lattice itself, and went on downhill wherever a vibration at Γ was unstable, alone or with a strain, whose stiffness was taken from the learned potential. So only distortions with this cell's period were tried. The film is a bulk cell with no surfaces, which can stretch and shear out of its plane. Its strain is counted from the stress-free cell's lattice in the same functional, made tetragonal at its own volume, and is positive in tension. Force constants are by central differences: along all 69 directions in PBEsol, and along the soft and polar ones (13 in r²SCAN+rVV10 and 14 in the LDA) in the others, with PBEsol's between the rest. Optical permittivities and Born charges are by perturbation theory, which VASP doesn't have for meta-GGAs. So each permittivity that is labelled r²SCAN+rVV10 has that functional's structure and forces, but PBEsol's optical part and Born charges on that structure. For fields of 1 MV/cm, the atoms are relaxed at fixed strain under the field's forces on their zero-field Born charges, with the symmetry that the field leaves. Gaps are on a finer mesh through Γ. A hybrid's is for the r²SCAN+rVV10 structure, as PBEsol's gap there plus the hybrid's change from it on a coarse mesh. The dielectric-dependent hybrid is PBE0 with its share of exact exchange set to 1 over PBEsol's mean optical permittivity there.", "definitions": "Permittivities are relative and at fixed strain, for one domain with classical ions at 0 K, and have no part from moving walls, hopping defects or carriers. a, b and c are the conventional axes of the ideal rutile structure, as this cell deforms them. Where it shears them, values along a, b and c are along the three perpendicular directions that lie nearest to them. A mean is a third of the trace. A numerical range is for every force constant being 0.1 eV/Å² stiffer or softer, and a permittivity is given as over a value where a direction that carries a dipole is too flat to resolve. The permittivity between two fields is the change in electric displacement over the change in field, each applied to the relaxed cell. An axis's soft mode is the lowest transverse vibration that gives at least a tenth of the ions' permittivity along it, or else the one that gives most. Where several give about a tenth, a slight change in the forces can change which that is. Even with no strain, a film's plane can split equal vibrations, and so their share. A negative frequency is an imaginary one. A polar distortion is one that allows a polarisation which the ions on their ideal sites wouldn't, and may be only a dopant's off-centring. Shifts are from the nearest ideal sites, less the anions' mean shift. Their polarisation has no part from the electrons, and includes that of the atoms that move around a dopant or vacancy, which isn't ferroelectricity. Space groups hold within 0.012 Å, and coordinations are Hoppe's effective ones. A cell's framework is the bonds of the cations on Ti's sites, up to 1.3 times each one's mean length. The cell counts as its phase while it keeps most of the ideal framework's bonds, gains few others, and keeps roughly its shape, so it may be tilted, distorted, or rebuilt around a dopant.", "known_errors": ["Against measurements, where the first method is judged by marks that were set beforehand. In these checks alone, a cell with any polar distortion counts as having a 1/ε of 0, since none of the measured crystals is ferroelectric.", "1/ε of rutile, anatase, SnO₂ and GeO₂ at room temperature, in r²SCAN+rVV10, PBEsol and the LDA: 7 values are off by a mean 27%, 31% and 21%, or with signs −23%, −31% and −19% (mark 20%). That misses.", "1/ε of rutile, titanates and BaZrO₃ under 50 K, in r²SCAN+rVV10, PBEsol and the LDA: 6 values are off by a mean 32%, 49% and 31%, or with signs −27%, −49% and −2.7% (mark 20%). That misses.", "1/ε between undoped oxides or their axes, in r²SCAN+rVV10, PBEsol and the LDA: 20 changes are off by 23%, 24% and 26% of their mean size (mark 50%); the sign is right in 20, 20 and 20 of 20 (mark 80%). That passes. Scored again afterwards, with each polar cell's own permittivity: 20 changes are off by 24%, 26% and 26% of their mean size; the sign is right in 20, 19 and 20 of 20.", "Anatase's soft mode under strain, with no measurement on strained rutile, in r²SCAN+rVV10, PBEsol and the LDA: 3 changes are off by 113%, 121% and 62% of their mean size (mark 50%); the sign is right in 3, 3 and 3 of 3 (mark 100%). That misses.", "SrTiO₃'s permittivity between ±1 MV/cm at room temperature, from a fit that is probably extrapolated, and which of two directions in rutile a field lowers more, in r²SCAN+rVV10, PBEsol and the LDA: 1 value is off by 39%, 54% and 17%, or with signs 39%, 54% and 17% (mark 30%); the sign is right in 1, 1 and 1 of 1 (mark 100%). That misses.", "Undoped oxides' soft modes at room temperature, in r²SCAN+rVV10, PBEsol and the LDA: 11 values are off by a mean 17%, 27% and 15%, or with signs −14%, −27% and −9% (mark 15%). That misses.", "Lattice constants from rutile to RuO₂, IrO₂ and SnO₂, in r²SCAN+rVV10, PBEsol and the LDA: 6 changes are off by 10%, 17% and 16% of their mean size (mark 20%); the sign is right in 6, 6 and 6 of 6 (mark 100%). That passes.", "Undoped oxides' lattice constants at room temperature, in r²SCAN+rVV10, PBEsol and the LDA: 12 values are off by a mean 0.2%, 0.3% and 1.2%, or with signs −0.2%, −0.3% and −1.2% (mark 0.5%). That passes.", "Undoped oxides' optical permittivity, which for the first method is PBEsol's on its structure, in r²SCAN+rVV10, PBEsol and the LDA: 7 values are off by a mean 15%, 16% and 15%, or with signs 15%, 16% and 15% (mark 10%). That misses.", "Undoped oxides' gaps, mostly optical ones, in HSE06, the dielectric-dependent hybrid, r²SCAN+rVV10, PBEsol and the LDA: 18 values are off by a mean 8%, 6%, 29%, 42% and 40%, or with signs −2.6%, 3.0%, −29%, −42% and −40% (mark 10%); 11 changes are off by 38%, 20%, 38%, 48% and 43% of their mean size (mark 50%); the sign is right in 10, 11, 10, 9 and 10 of 11 (mark 80%). That passes.", "Undoped rutile TiO₂ is much too soft here. Its permittivity in r²SCAN+rVV10 is about 270 along a and 440 along c, against a measured 90 and 167 at room temperature, and 115 and 251 at 4 K (Samara and Peercy). So it probably turns polar too readily with strain or dopants. In PBEsol even the stress-free crystal distorts, by its vibration at (½, ½, ¼), which the real one doesn't.", "A ferroelectric cell's permittivity is that of one frozen domain. So a dopant or strain that makes it more polar can lower it here, and yet raise it at room temperature, by bringing the Curie point nearer. No such permittivity has a check against measurements.", "A finer k-mesh moved a soft mode's force constant by up to 0.1 eV/Å² in rutile, anatase and SrTiO₃, which is about 3% of a permittivity of 100, and 30% of one of 1,000. Equivalent axes can differ by as much. Four cases were repeated whole on finer meshes, which moved their gaps by under 1%.", "In the first 63 repeats in Quantum ESPRESSO, with other potentials, PBEsol's 1/ε differed by a median 3%. Soft crystals differed more: KTaO₃'s permittivity was about 330 here and 2,500 there, and BaO's 109 and 75.", "The learned potential slightly favours polar forms. Of the first 135 cells that were searched again from another seed, two ended lower, by 1 and 4 meV per formula unit. "], "doubts": ["Some of these results are doubtful; see the notes after them."], "static_permittivity_normal_to_the_film": {"r²SCAN+rVV10": 177, "LDA": 144}, "principal_static_permittivities": {"r²SCAN+rVV10": [177, 213, 640], "LDA": [144, 217, 680]}, "optical_permittivity_along_a_b_c": {"LDA": [7.33, 7.33, 8.81]}, "normal to the film": {"static_permittivity's_numerical_range": {"r²SCAN+rVV10": [169, 185], "LDA": [139, 149]}, "permittivity_between_fields_of_±1_MV_per_cm": {"r²SCAN+rVV10": 152, "LDA": 133}, "polarisation_gained_in_each_field_uC_per_cm2": {"r²SCAN+rVV10": [13.4, 13.4], "LDA": [11.64, 11.64]}, "energy_stored_in_each_field_J_per_cm3": {"r²SCAN+rVV10": [6.21, 6.21], "LDA": [5.6, 5.6]}}, "soft_mode_along_a_b_c_per_cm": {"r²SCAN+rVV10": [84, 84, 58], "LDA": [89, 89, 60]}, "its_share_of_the_ions'_permittivity": {"r²SCAN+rVV10": [0.32, 0.32, 0.59], "LDA": [0.28, 0.28, 0.67]}, "gap_eV": {"r²SCAN+rVV10": 2.22, "LDA": 1.84, "HSE06": 3.42, "dielectric-dependent hybrid": 3.03}, "dielectric-dependent_hybrid's_share_of_exact_exchange": 0.129, "space_group": {"r²SCAN+rVV10": "Imma", "PBEsol": "Imma", "LDA": "Imma"}, "a_b_c_A": {"r²SCAN+rVV10": [4.596, 4.596, 2.98], "LDA": [4.564, 4.564, 2.948]}, "angles_deg": {"r²SCAN+rVV10": [90.0, 90.0, 90.9], "LDA": [90.0, 90.0, 90.8]}, "volume_per_formula_unit_A3": {"r²SCAN+rVV10": 31.47, "LDA": 30.7}, "as_a_film": {"normal_along_a_b_c": [0.71, 0.71, 0.0], "energy_over_the_stress-free_cell_meV_per_formula_unit": {"r²SCAN+rVV10": 10.1, "LDA": 11.1}}, "what_explains_them_in_r²SCAN+rVV10": {"by_element": {"Ti": {"shortest_bond_A": 1.887, "coordination": 5.9, "largest_shift_A": 0.12}, "O": {"largest_shift_A": 0.01}}, "framework's_bonds": {"ideal": 48, "lost": 0, "new": 0}, "valence_edge": {"elements'_shares": {"O": 0.98}}, "conduction_edge": {"elements'_shares": {"Ti": 0.96}}}, "changes": {"from": "rutile TiO₂, as a (110) film at 0% biaxial strain", "1000 over the static permittivity normal to the film": {"r²SCAN+rVV10": 2.0, "LDA": 1.9, "methods_agree_on_the_sign": "yes"}, "the permittivity between fields of ±1 MV/cm normal to the film": {"r²SCAN+rVV10": -41.0, "LDA": -30.0, "methods_agree_on_the_sign": "yes"}, "the gap, in eV": {"r²SCAN+rVV10": 0.01, "LDA": 0.0, "HSE06": 0.02, "dielectric-dependent hybrid": 0.03, "methods_agree_on_the_sign": "too close to tell"}}, "r²SCAN+rVV10_structure": {"cell_A": [[4.561, 4.561, 0.0], [4.63, -4.63, 0.0], [-4.596, 0.034, -5.96]], "fractional_positions": {"Ti": "0.3750 0.8609 0.7500; 0.1250 0.6391 0.2500; 0.8750 0.3891 0.7500; 0.2500 0.2500 0.5000; 0.6250 0.1109 0.2500; 0.0000 0.0187 0.0000; 0.7500 0.7500 0.5000; 0.5000 0.4813 0.0000", "O": "0.3748 0.1796 0.7497; 0.3746 0.5693 0.7492; 0.0549 0.7500 0.5000; 0.4451 0.7500 0.5000; 0.1252 0.3204 0.2503; 0.1254 0.9307 0.2508; 0.1951 0.5008 0.0000; 0.8748 0.0700 0.7497; 0.8746 0.6799 0.7492; 0.5549 0.2500 0.5000; 0.9451 0.2500 0.5000; 0.6252 0.4300 0.2503; 0.3049 0.9992 0.0000; 0.6951 0.9992 0.0000; 0.6254 0.8201 0.2508; 0.8049 0.5008 0.0000"}}, "notes_on_the_results": {"doubts": ["In r²SCAN+rVV10 a vibration is so flat that the space group, and the directions of any tilts or polarisation, aren't settled."]}, "run_times": ["a search with the learned potential PET-MAD, 2 runs (24 atoms): 62 to 63 s each on 16 vCPUs (AMD EPYC, Intel Xeon).", "PBEsol relaxation in VASP, 7 runs (24 atoms): 354 to 1,388 s each on 16 vCPUs (AMD EPYC, Intel Xeon).", "PBEsol forces on displaced atoms in VASP, 11 runs (24 atoms): 512 to 931 s each on 16 vCPUs (AMD EPYC, Intel Xeon).", "r²SCAN+rVV10 relaxation in VASP, 2 runs (24 atoms): 1,123 to 1,492 s each on 16 vCPUs (AMD EPYC).", "PBEsol permittivity and Born charges by perturbation theory in VASP, 3 runs (24 atoms): 855 to 1,320 s each on 16 vCPUs (AMD EPYC).", "r²SCAN+rVV10 forces on displaced atoms in VASP, 6 runs (24 atoms): 595 to 924 s each on 16 vCPUs (AMD EPYC, Intel Xeon).", "r²SCAN+rVV10 relaxation under constant forces in VASP (24 atoms): 1,253 s on 16 vCPUs (AMD EPYC).", "r²SCAN+rVV10 levels on a fine mesh in VASP (24 atoms): 631 s on 16 vCPUs (AMD EPYC).", "PBEsol relaxation under constant forces in VASP (24 atoms): 377 s on 16 vCPUs (AMD EPYC).", "PBEsol levels on a fine mesh in VASP, 3 runs (24 atoms): 235 to 331 s each on 16 vCPUs (AMD EPYC).", "LDA relaxation in VASP, 2 runs (24 atoms): 303 to 877 s each on 16 vCPUs (AMD EPYC).", "LDA forces on displaced atoms in VASP, 3 runs (24 atoms): 203 to 1,128 s each on 16 vCPUs (AMD EPYC, Intel Xeon).", "LDA permittivity and Born charges by perturbation theory in VASP (24 atoms): 1,129 s on 16 vCPUs (AMD EPYC).", "LDA relaxation under constant forces in VASP (24 atoms): 431 s on 16 vCPUs (AMD EPYC).", "LDA levels on a fine mesh in VASP (24 atoms): 263 s on 16 vCPUs (Intel Xeon).", "HSE06 single point in VASP, 2 runs (24 atoms): 667 to 764 s each on 32 vCPUs (AMD EPYC).", "dielectric-dependent hybrid single point in VASP (24 atoms): 517 s on 32 vCPUs (AMD EPYC)."]}